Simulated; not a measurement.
{"formula": "C14H10CoN8O2", "space_group": "C2/m", "property": "magnetic ground state among collinear orders", "method": {"name": "r²SCAN+rVV10", "program": "dft", "known_error": "On insulators without a U in our tests, it told rightly whether a magnet has a net moment or is an antiferromagnet in 124 of 135, missed measured ordered moments by 0.4 μB on average, and gave an order to 9 of 22 that really have none. Its competing phases and elements may have used one too. Put on one zero, their energies agreed within 0.13 meV per atom in nine of ten, but about one magnetic run in fifty ended in another state."}, "notes": ["The moments are spins alone, and a site's is that within a sphere whose radius is about 0.4 of its atom's shortest bond.", "Without a U, the gap in r²SCAN+rVV10 of a compound with moments on an open d shell can be several times too narrow."], "caution": "Some of these results are doubtful; see the notes after them.", "values": {"magnetic_order": "antiferromagnetic", "kind_of_order_is_decided_in_this_method": true, "net_moment_μB_per_formula_unit": 0.0, "site_moments_μB": {"Co": [2.57, -2.57], "O": [0.04, -0.04]}, "list_of_orders": [{"order": "the ground state's order (spins opposed in all of the Co–Co pairs at 6.58 Å, all at 7.24 Å and half at 9.31 Å)", "energy_meV_per_magnetic_atom": -2.3}, {"order": "spins opposed in none of the Co–Co pairs at 6.58 Å, all at 7.24 Å and half at 9.31 Å", "energy_meV_per_magnetic_atom": -2.3}, {"order": "spins opposed in all of the Co–Co pairs at 6.58 Å, none at 7.24 Å and all at 9.31 Å", "energy_meV_per_magnetic_atom": 0.0}, {"order": "spins opposed in all of the Co–Co pairs at 6.58 Å, none at 7.24 Å and none at 9.31 Å", "energy_meV_per_magnetic_atom": 0.0}, {"order": "parallel spins", "energy_meV_per_magnetic_atom": 0}]}, "structure": {"cell": {"a": 17.162, "b": 7.239, "c": 6.576, "beta": 108.84}, "sites": [["Co", "2a", 0, 0, 0], ["C", "4i", 0.1392, 0, 0.5126], ["C", "4i", 0.1899, 0, 0.7241], ["C", "4i", 0.2552, 0, 0.3954], ["C", "4i", 0.2749, 0, 0.7725], ["C", "4i", 0.3073, 0, 0.6041], ["C", "8j", 0.0428, 0.3457, 0.7637], ["O", "4i", 0.1266, 0, 0.1482], ["N", "4i", 0.1722, 0, 0.3513], ["N", "4i", 0.4274, 0, 0.2792], ["N", "8j", 0.0195, 0.2012, 0.7977], ["H", "4i", 0.0729, 0, 0.4629], ["H", "4i", 0.1615, 0, 0.8494], ["H", "4i", 0.2755, 0, 0.2563], ["H", "4i", 0.3152, 0, 0.9375], ["H", "4i", 0.373, 0, 0.631]], "relaxed_in": "r²SCAN+rVV10", "starting_structure": "a measured one from the Crystallography Open Database"}, "ground_state": {"method": "r²SCAN+rVV10", "program": "dft", "energy_above_hull_meV_per_atom": 367}, "notes_on_the_results": {"notes": ["By their coarse meshes of k-points, the list's energies can be several meV off.", "Spins are opposed in all of the Co–Co pairs at 6.58 Å and in all at 7.24 Å. The spins form alternating (1 1 −1) layers, 4.9 Å apart. With its spins parallel, the net moment is 3.00 μB per formula unit, which counts the spin outside the spheres too.", "This is the lowest state found from seven collinear starts. The list's distances and energies, per Co, are from rougher runs with fewer k-points, on the structure relaxed from parallel spins. With the full k-points, and relaxed only where that promised a gain, this state lies 2.3 meV per Co below parallel spins. Relaxing this order promised next to no gain, so its structure is the one to which the parallel start relaxed. The list leaves out further states, from 0.0 up.", "Other spin states of Co were relaxed from the one that is given, of a net 3 μB per Co, with any net moment held. They kept its symmetry, so another distortion could lower them. The state of 1 μB lies 576 meV per Co higher."]}}